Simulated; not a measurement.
{"formula": "Y2SiBr2", "space_group": "P-3m1", "property": "spin–orbit splittings at the band edges", "method": {"name": "r²SCAN with spin–orbit coupling", "program": "dft", "known_error": "In our tests on 11 semiconductors with no atom heavier than tellurium, r²SCAN's split-off energies were typically 5% under the measured ones (in Carrier and Wei, arXiv:cond-mat/0403409), while its gaps are usually too narrow, and its spin splittings have had only one test against measurement (Sakano et al., arXiv:1205.3005)."}, "notes": ["The bands, and so the gap, were made self-consistent with spin–orbit coupling, with no atom moved.", "The crystal has an inversion, which with time reversal keeps every level twofold, so no band's spins are split."], "caution": "The crystal's structure or ground state is in some doubt; see the notes after the results.", "structure": {"cell": {"a": 4.103, "c": 9.821}, "sites": [["Y", "2d", "1/3", "2/3", 0.162], ["Si", "1a", 0, 0, 0], ["Br", "2d", "1/3", "2/3", 0.6593]], "relaxed_in": "r²SCAN+rVV10", "starting_structure": "a calculated one from the Alexandria database"}, "values": {"r²SCAN_gap_without_the_coupling_eV": 0.17, "r²SCAN_gap_with_the_coupling_eV": 0.15, "valence_top_at": "Γ", "conduction_bottom_at": "M", "valence_spin_splitting_meV": 0, "valence_spin_splitting_coefficient_α_eV_Å": 0, "conduction_spin_splitting_meV": 0, "conduction_spin_splitting_coefficient_α_eV_Å": 0}, "ground_state": {"method": "r²SCAN+rVV10", "program": "dft", "energy_above_hull_meV_per_atom": 0, "magnetic_order": "none"}, "notes_on_the_results": {"notes": ["Without the coupling, neither edge is a threefold level that lies clear of the other bands, so no split-off energy is given.", "The remaining notes are on the crystal's structure and ground state.", "In r²SCAN+rVV10, a gap as narrow as this crystal's is often half the real one, or less."]}, "run_times": {"this_property": ["r²SCAN single point, 2 runs (5 atoms): 6 s (72 k-points) and 6 s (243 k-points) on 4 vCPUs (Intel Xeon).", "r²SCAN single point with band energies, 2 runs (5 atoms, 243 k-points): 5 s (bands at 111 k-points) and 6 s (bands at 26 k-points) on 4 vCPUs.", "r²SCAN+SOC single point with band energies (5 atoms, 144 k-points, with a search for the band edges over many further k-points): 4 s on 16 vCPUs (AMD EPYC).", "Together these used 2.6 vCPU-minutes."]}}